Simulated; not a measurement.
{"formula": "YAgSe2", "space_group": "P-42_1m", "property": "Seebeck coefficient against doping and temperature", "of": {"carriers": "holes"}, "method": {"name": "Boltzmann equation at a constant relaxation time, on r²SCAN's bands with spin–orbit coupling", "program": "The DFT code and BoltzTraP2 26.3.1", "known_error": "In our only tests with gaps over 1 eV in r²SCAN, on three oxides and TiCoSb, whose gaps reach 2.2 eV, it fell short of all 14 measured coefficients, typically by a third."}, "notes": ["BoltzTraP2 interpolated the bands from 82 k-points that symmetry leaves distinct, and misses further points near the edges by about 1 meV.", "Each mass is that of one parabolic band with as many holes and the same conductivity or Seebeck coefficient.", "The values without an axis are for grains of all orientations side by side.", "While one sign of carrier conducts, the coefficient depends on how the relaxation time changes with energy, and not on its length. The second set of values has scattering in proportion to the density of states, which in doped crystals missed measurements by more, nearly always falling short, and sometimes had the wrong sign.", "Doping only moves the Fermi level in the static crystal's bands, which is crude at 10²¹ per cm³. Phonon drag and polarons are left out, and whether the crystal can be so doped or so heated isn't calculated.", "The remaining notes are on the crystal's structure and ground state.", "r²SCAN puts Cu's and Ag's filled d levels too high, so such a compound's gap is typically 0.6 to 1.1 eV too narrow, and can close."], "values": {"net_doping_per_cm3": [1e+18, 1e+19, 1e+20, 1e+21], "seebeck_coefficient_microvolt_per_K": {"300 K": [422, 230, 78, 49], "600 K": [515, 319, 145, 95], "900 K": [590, 394, 216, 136]}, "seebeck_coefficient_with_scattering_by_density_of_states_microvolt_per_K": {"300 K": [370, 183, 45, -35], "600 K": [457, 262, 88, -32], "900 K": [510, 314, 128, -10]}, "seebeck_coefficient_by_axis_microvolt_per_K": {"a": {"300 K": [422, 229, 78, 52], "600 K": [515, 319, 145, 100], "900 K": [592, 396, 218, 141]}, "c": {"300 K": [422, 230, 78, 44], "600 K": [515, 320, 144, 87], "900 K": [588, 391, 212, 126]}}, "conductivity_over_relaxation_time_1e18_per_ohm_m_s": {"300 K": [0.047, 0.47, 4.3, 28], "600 K": [0.044, 0.43, 4.0, 26], "900 K": [0.038, 0.38, 3.6, 24]}, "conductivity_over_relaxation_time_by_axis_1e18_per_ohm_m_s": {"a": {"300 K": [0.046, 0.46, 4.2, 28], "600 K": [0.043, 0.43, 4.0, 27], "900 K": [0.038, 0.38, 3.5, 25]}, "c": {"300 K": [0.048, 0.48, 4.5, 28], "600 K": [0.045, 0.45, 4.2, 26], "900 K": [0.039, 0.39, 3.6, 24]}}, "undoped_seebeck_coefficient_microvolt_per_K": {"900 K": -121}, "undoped_seebeck_coefficient_with_scattering_by_density_of_states_microvolt_per_K": {"900 K": -245}, "undoped_seebeck_coefficient_by_axis_microvolt_per_K": {"a": {"900 K": -1}, "c": {"900 K": -288}}, "undoped_conductivity_over_relaxation_time_1e18_per_ohm_m_s": {"900 K": 0.00081}, "undoped_conductivity_over_relaxation_time_by_axis_1e18_per_ohm_m_s": {"a": {"900 K": 0.00071}, "c": {"900 K": 0.001}}, "undoped_carriers_of_each_sign_per_cm3": {"900 K": 9200000000000000.0}, "fermi_level_below_the_valence_band_top_eV": {"300 K": [-0.06, 0.0, 0.13, 0.43], "600 K": [-0.18, -0.06, 0.1, 0.39], "900 K": [-0.33, -0.15, 0.06, 0.34]}, "conductivity_mass_in_electron_masses": {"300 K": [0.6, 0.6, 0.65, 1.0], "600 K": [0.65, 0.65, 0.7, 1.1], "900 K": [0.73, 0.74, 0.79, 1.2]}, "seebeck_mass_in_electron_masses": {"300 K": [0.57, 0.57, 0.58, 1.7], "600 K": [0.59, 0.59, 0.62, 1.7], "900 K": [0.71, 0.72, 0.79, 1.8]}, "highest_power_factor_over_relaxation_time_1e10_W_per_m_K2_s": {"300 K": 6.8, "600 K": 24, "900 K": 45}, "doping_at_that_power_factor_per_cm3": {"300 K": 1e+21, "600 K": 1e+21, "900 K": 1e+21}, "seebeck_coefficient_at_that_power_factor_microvolt_per_K": {"300 K": 49, "600 K": 95, "900 K": 136}, "with_a_coefficient_of_at_least_100_microvolt_per_K": {"highest_power_factor_over_relaxation_time_1e10_W_per_m_K2_s": {"300 K": 3.0, "600 K": 8.9}, "doping_at_that_power_factor_per_cm3": {"300 K": 4e+19, "600 K": 2e+20}, "seebeck_coefficient_at_that_power_factor_microvolt_per_K": {"300 K": 136, "600 K": 101}}, "gap_of_these_bands_eV": 1.36}, "structure": {"cell": {"a": 6.781, "c": 4.281}, "sites": [["Ag", "2a", 0, 0, 0], ["Y", "2c", 0, 0.5, 0.2171], ["Se", "4e", 0.2015, 0.7015, 0.7245]], "relaxed_in": "r²SCAN", "starting_structure": "a calculated one from the Alexandria database"}, "ground_state": {"method": "r²SCAN", "program": "dft", "energy_above_hull_meV_per_atom": 0, "magnetic_order": "none"}, "notes_on_the_results": {"notes": ["The bands have a gap of 1.36 eV, against a gap of 1.36 eV without spin–orbit coupling.", "Within 0.3 eV of their top, the valence bands have maxima at Γ (one valley).", "The undoped values hang on the gap, and the coefficient above all on the assumption that electrons and holes have the same relaxation time. At 900 K they hold only for a perfect crystal, since a real one's defects can outnumber so few carriers. At 300 and 600 K the gap is too wide for the sums to give them.", "The highest power factor is sought among the dopings of 10¹⁷ to 10²¹ per cm³ that give the coefficient the carriers' own sign, and leave the Fermi level within 0.5 eV of the gap. At 300, 600 and 900 K it is still rising at one of those limits. At 300 and 600 K its coefficient is under 100 μV/K in size, so the carriers' own conduction of heat would leave a poor thermoelectric."]}, "run_times": {"this_property": ["r²SCAN+SOC single point with band energies, 3 runs (8 atoms, 48 k-points): from 7 s (bands at 20 k-points) to 14 s (bands at 57 k-points) on 16 vCPUs (AMD EPYC), summing to 31 s.", "BoltzTraP2, band interpolation and Boltzmann transport (8 atoms, 14 bands, 82 irreducible k-points): 4 s on 4 vCPUs (Intel Xeon).", "BoltzTraP2, band interpolation and search for valleys (8 atoms, 14 bands, 82 irreducible k-points): 2 s on 4 vCPUs (Intel Xeon).", "Together these used 8.7 vCPU-minutes."]}}